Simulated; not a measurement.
{"formula": "HfCuGaGe", "space_group": "P4/nmm", "property": "orbital make-up of the electronic states", "method": {"name": "r²SCAN, with Löwdin's projections of the states", "program": "our DFT code", "known_error": "In our tests on 61 crystals, our DFT code and VASP agreed within 0.05 eV on a centre and 1 point on a share nine times in ten, but another choice of orbitals often changes a share by 10 to 60% of itself, and typically moves a centre by 0.1 eV, or by 0.3 for an early metal's d and 0.7 for a metal's p."}, "notes": ["Our DFT code projects the states on free atoms' orbitals, made orthogonal by Löwdin's method, and our own script averages over energy, so counts and shares are approximate.", "A shell's centre is the mean energy of the middle 80% of its filled states, over all its element's atoms, and its marks are the means around their 10% and 90% points. Its count includes its share of the bonds, so a formally empty shell has one too.", "Energies are from the Fermi level, and states are counted down to −12 eV, or −17 for Hf 5d, Ga 4s, Ga 4p, Ge 4s and Ge 4p. A shell may have gaps between its marks, so its centre is a mean and needn't be a level. Weight in a distant band can pull a mark far out, and the centre too.", "Densities of states are of both spins, and are converged to about 5%, except beside narrow peaks and in dips. Those at the Fermi level are averaged over about 0.1 eV, so beside a steep edge they take in its tail.", "The rest of the states lies in shells that aren't named, such as most elements' outer s, or in no orbital, as between the atoms. Most metals' empty p shells aren't projected on, so their neighbours' counts and shares take in part of that weight.", "These states are calculated without spin–orbit coupling, which would split Hf 5d."], "structure": {"origin_choice": 2, "cell": {"a": 3.798, "c": 8.95}, "sites": [["Hf", "2c", 0.25, 0.25, 0.2483], ["Cu", "2a", 0.75, 0.25, 0], ["Ga", "2b", 0.75, 0.25, 0.5], ["Ge", "2c", 0.25, 0.25, 0.8127]], "relaxed_in": "r²SCAN", "starting_structure": "a calculated one from the Alexandria database"}, "values": {"filled_shells": {"Hf 5d": {"electrons_per_atom": 3.2, "centre_eV": -2.56, "lower_mark_eV": -7.2, "upper_mark_eV": -0.4}, "Cu 3d": {"electrons_per_atom": 9.7, "centre_eV": -3.56, "lower_mark_eV": -4.7, "upper_mark_eV": -2.3}, "Ga 4s": {"electrons_per_atom": 1.1, "centre_eV": -6.12, "lower_mark_eV": -9.4, "upper_mark_eV": -2.4}, "Ga 4p": {"electrons_per_atom": 2.1, "centre_eV": -3.23, "lower_mark_eV": -8.6, "upper_mark_eV": -0.5}, "Ge 4s": {"electrons_per_atom": 1.4, "centre_eV": -9.06, "lower_mark_eV": -10.8, "upper_mark_eV": -3.6}, "Ge 4p": {"electrons_per_atom": 3.1, "centre_eV": -3.44, "lower_mark_eV": -6.4, "upper_mark_eV": -1.1}}, "states_at_the_fermi_level_per_eV_per_atom": 0.42, "mean_states_per_eV_per_atom_in_ranges_from_the_fermi_level": {"−1.5 to 0 eV": 0.54, "−0.3 to 0 eV": 0.52, "0 to 0.3 eV": 0.4, "0 to 1.5 eV": 0.3}, "shares_at_the_fermi_level_percent": {"Hf 5d": 49, "Ga 4p": 20, "Ge 4p": 10, "Cu 3d": 7, "Ga 4s": 2, "Ge 4s": 2, "the rest": 10}, "states_at_the_fermi_level_per_eV_per_atom_of_its_element": {"Hf 5d": 0.84, "Cu 3d": 0.13, "Ga 4s": 0.032, "Ga 4p": 0.34, "Ge 4s": 0.031, "Ge 4p": 0.17}}, "ground_state": {"method": "r²SCAN", "program": "our DFT code", "energy_above_hull_meV_per_atom": 57, "magnetic_order": "none"}, "notes_on_the_results": {"notes": ["Within 1.5 eV of the Fermi level the density of states, per eV and atom and averaged over about 0.1 eV, is highest (1.00) at −1.35 eV. Within 1.5 eV of the Fermi level it is lowest (0.15) at +1.15 eV."]}, "run_times": {"this_property": ["Our DFT code, r²SCAN single point with density of states (8 atoms, 324 k-points, 2,312-point k-mesh for the density of states): 18 s on 16 vCPUs (AMD EPYC)."]}}